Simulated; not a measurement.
{"formula": "ScIr", "space_group": "Pm-3m", "property": "surface energy and work function", "of": {"face": "(1 0 0)", "terminations": ["Sc, with Ir at 1.61 Å beneath it as cut", "Ir, with Sc at 1.61 Å beneath it as cut"]}, "method": {"name": "r²SCAN on a slab", "program": "dft", "known_error": "In our r²SCAN tests, work functions were 0.2 eV too low on average and up to 0.7 (37 faces of 16 crystals), and five elements' mean surface energies within 21% of measurement; compounds' are untested."}, "notes": ["The surface stress is rough: in our test on one face of a metal, it went from 0.8 to 1.9 N/m with the mesh and the thickness.", "The cut breaks 38.8 Sc–Ir (2.78 Å), 9.7 Ir–Ir (3.21 Å) and 9.7 Sc–Sc (3.21 Å) bonds per nm², for the two new faces together.", "The slab's two sides differ, so its energy and stress are their means, and any pair of numbers is in the order of the terminations.", "The slab is bare and stoichiometric. A learned potential (PET-OMat) chose its cut and starting positions, from which r²SCAN relaxed it, with its middle held. A reconstruction may have been missed, and no other thickness was tried.", "The values leave out spin–orbit coupling."], "caution": "Some of these results are doubtful; see the notes after them.", "structure": {"cell": {"a": 3.212}, "sites": [["Sc", "1a", 0, 0, 0], ["Ir", "1b", 0.5, 0.5, 0.5]], "relaxed_in": "r²SCAN", "starting_structure": "a measured one from the Crystallography Open Database", "slab": {"atoms": 10, "thickness_A": 16.1, "surface_cell": {"a": 3.21, "b": 3.21, "gamma": 90.0}}}, "values": {"mean_surface_energy_J_per_m2": 2.72, "work_function_eV": [3.79, 4.33], "mean_tensile_surface_stress_averaged_over_directions_N_per_m": 0.2, "outer_atoms_move_out_from_slab_middle_A": [{"Sc": -0.05}, {"Ir": -0.31}]}, "ground_state": {"method": "r²SCAN", "program": "dft", "energy_above_hull_meV_per_atom": 0, "magnetic_order": "none"}, "notes_on_the_results": {"notes": ["The final run, on a finer mesh than the relaxation's, leaves forces of up to 0.13 eV/Å, so the moves are rough.", "Another cut of this face gives 2.29 J/m².", "Another cut of this face gives 2.51 J/m²."]}, "run_times": {"this_property": ["The learned potential PET-OMat, first guess at the structure, which DFT may not use (2 atoms): 15 s on 4 vCPUs (AMD EPYC).", "The learned potential PET-OMat, screening and relaxations of candidate slabs, 3 runs (at most 112 atoms): from 20 s (1 face) to 50 s (7 faces) on 16 vCPUs, summing to 91 s.", "r²SCAN relaxation in a fixed cell (14 atoms, 96 k-points, cell with vacuum, 5 steps): 60 s on 4 vCPUs (Intel Xeon Platinum 8488C).", "r²SCAN relaxation in a fixed cell, 5 runs (cell with vacuum): from 13 s (10 atoms, 144 k-points, 4 steps) to 49 s (32 atoms, 40 k-points, 5 steps) on 16 vCPUs (AMD EPYC), summing to 1.9 min.", "r²SCAN single point, 4 runs (cell with vacuum): from 16 s (14 atoms, 204 k-points) to 50 s (32 atoms, 84 k-points) on 16 vCPUs (AMD EPYC), summing to 1.7 min.", "r²SCAN single point, 7 runs: from 10 s (2 atoms, 6,069 k-points) to 49 s (16 atoms, 144 k-points, cell with vacuum) on 4 vCPUs, summing to 2.7 min.", "Together these used 98 vCPU-minutes.", "These runs were for 6 cuts of its faces together."]}}